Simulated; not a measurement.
{"formula": "Tl2BaPuBr8", "space_group": "P2/m", "property": "band gap", "method": {"name": "HSE06, without phonons or spin–orbit coupling", "program": "dft", "known_error": "We have no test on such magnets, and in our tests on four magnetic dioxides of actinides HSE06 missed the measured gap by 0.3 eV on average."}, "notes": ["Whether the gap is direct is judged in the zone of the magnetic cell, which is twice as large as the crystal's primitive cell and folds its bands.", "Spin–orbit coupling, which is left out, splits a partly filled f shell, and may change this gap markedly.", "The remaining notes are on the crystal's structure and ground state.", "A partly filled 5f shell has several states in r²SCAN, and a calculation can end in one that is up to 0.1 eV per atom above the lowest, with another gap and another ranking of the magnetic orders.", "r²SCAN puts the filled 5f levels of plutonium too high and the empty ones too low, so the real gap may be much wider than r²SCAN's, as it was by 1.5 to 2 eV in our tests of three dioxides.", "r²SCAN+rVV10 can choose the wrong magnetic order, or give one to a crystal that really has none."], "caution": "The crystal's structure or ground state is in some doubt; see the notes after the results.", "values": {"band_gap_eV": 1.12, "gap_type": "indirect", "least_direct_gap_eV": 1.15, "band_gap_with_spin_orbit_eV": null}, "structure": {"cell": {"a": 7.673, "b": 9.985, "c": 5.735, "beta": 103.12}, "sites": [["Tl", "2i", 0, 0.2458, 0], ["Ba", "1g", 0.5, 0, 0.5], ["Pu", "1h", 0.5, 0.5, 0.5], ["Br", "2m", 0.2534, 0, -0.039], ["Br", "2n", 0.2843, 0.5, 0.0479], ["Br", "4o", 0.2741, 0.283, 0.5495]], "relaxed_in": "r²SCAN+rVV10", "starting_structure": "a calculated one from the Alexandria database"}, "ground_state": {"method": "r²SCAN+rVV10", "program": "dft", "energy_above_hull_meV_per_atom": 81, "band_gap_eV": 0.55, "band_gap_with_spin_orbit_eV": 0.56, "magnetic_order": "antiferromagnetic", "kind_of_order_is_decided_in_this_method": false}, "notes_on_the_results": {"notes": ["HSE06 with spin–orbit coupling isn't set up here for magnets. The change that the coupling makes in r²SCAN+rVV10 would leave a gap of 1.14 eV, but what it does to this partly filled shell there needn't hold in HSE06.", "The remaining notes are on the crystal's structure and ground state.", "The crystal's relaxation moved far from the starting structure.", "The ground state's moments on plutonium are the spins alone, without the orbital moments that spin–orbit coupling brings. The real moments on plutonium, and their order, may be quite different, or they may vanish.", "The magnetic order is undecided, since the lowest states are too close to rank with confidence."]}, "run_times": {"this_property": ["HSE06 single point with band energies, 2 runs (24 atoms, 12 k-points, bands at 5 k-points, spin-polarised): 23 to 33 min each on 32 vCPUs (Intel Xeon).", "PBEsol+U single point, 2 runs (24 atoms, 3 k-points, spin-polarised): 26 to 70 s each on 4 vCPUs (Intel Xeon).", "PBEsol+U search for the lowest filling of the orbitals (24 atoms, 3 k-points, spin-polarised, light settings): 5.5 min on 4 vCPUs (Intel Xeon).", "Together these used 30 vCPU-hours."]}}